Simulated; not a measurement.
{"formula": "YCu2F6", "space_group": "C2/m", "property": "magnetocrystalline anisotropy and orbital moments", "method": {"name": "r²SCAN with spin–orbit coupling, by second variation with a local stand-in for r²SCAN's exchange–correlation kernel in the spins' response", "program": "dft", "known_error": "On 20 ferromagnetic metals in our tests, given their measured structures and orders, it had the measured easy direction for 15 and the anisotropy constant within a factor of two for 10, but another order can reverse its sign."}, "notes": ["These values belong to the calculated collinear order, which may well not be the real one, and another order would have others.", "The finest k-mesh has 2,880 points, with 77 empty bands and a smearing of 0.1 eV.", "An element's sites are numbered as they come in the structure.", "The remaining notes are on the crystal's structure and ground state.", "r²SCAN+U can choose the wrong magnetic order, or give one to a crystal that really has none."], "caution": "The crystal's structure or ground state is in some doubt; see the notes after the results.", "values": {"anisotropy_constant_MJ_per_m3": null}, "structure": {"cell": {"a": 10.842, "b": 3.926, "c": 7.121, "beta": 126.38}, "sites": [["Y", "2a", 0, 0, 0], ["Cu", "4i", 0.1795, 0, 0.6287], ["F", "4i", -0.0066, 0, 0.3025], ["F", "4i", 0.2542, 0, 0.3378], ["F", "4i", 0.3711, 0, 0.9536]], "relaxed_in": "r²SCAN+U (U = 3 eV on Cu)", "starting_structure": "a calculated one from the Alexandria database"}, "ground_state": {"method": "r²SCAN+U", "program": "dft", "energy_above_hull_meV_per_atom": 127, "magnetic_order": "ferromagnetic", "kind_of_order_is_decided_in_this_method": false}, "notes_on_the_results": {"notes": ["None of the figures below is given as a value, since it is an oxide or a halide that comes out as a metal, which is often false and then spoils the anisotropy.", "Spin–orbit coupling is added to the collinear state by second variation. In r²SCAN the spin moments within atomic spheres are Cu 0.43, F2 0.03 μB. This calculation leaves out the U, so its moments and gap differ from the ground state's. The net spin moment gives μ₀M = 0.10 T.", "The easiest direction comes out as [0.48 0 1]. Spins along b cost 0.220 meV per magnetic atom more, and along [1 0 −0.37], the hardest, 0.656. The barrier between the first two is K = 0.58 MJ/m³, to within about 0.01 from the k-points and their smearing.", "Orbital moments within atomic spheres, in second variation, with the spins along [0.48 0 1] and then along b, and positive where parallel to the atom's spin: Cu 0.023 and 0.043 μB.", "The remaining notes are on the crystal's structure and ground state.", "The lowest calculated mixture of competing phases rests on the fitted energy of Cu, with which that metal's compounds are usually off by 0.1 eV for each of its atoms, and seldom by over 0.3. Alloys and other metal-rich compounds of Cu are left out in r²SCAN+U, and one of them might lower the mixture.", "The magnetic order is undecided, since the lowest states are too close to rank with confidence.", "The crystal comes out as a metal with its U, which suits insulators: a U favours moments, and an order of charges or orbitals that would open a gap can be missed."]}, "run_times": {"this_property": ["r²SCAN single point with force-theorem magnetic anisotropy, 2 runs (9 atoms, 360 k-points, spin-polarised): 42 s and 2.9 min (2,880-point k-mesh for the non-self-consistent bands) on 16 vCPUs (AMD EPYC).", "pymatgen, Ewald sums of magnetic dipoles: 1 s on 4 vCPUs (AMD EPYC).", "Together these used 58 vCPU-minutes."]}}